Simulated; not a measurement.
{"formula": "RbI2Br", "space_group": "Cm", "property": "band gap", "method": {"name": "HSE06, without phonons or spin–orbit coupling, but for the values that name the coupling", "program": "dft", "known_error": "In our tests on 150 semiconductors to which it gave 1 to 4 eV, HSE06 missed the measured gap by 0.3 eV on average, and was up to about 1 eV too narrow in ionic ones."}, "notes": ["HSE06's band edges were sought on its k-mesh, at points where the ground state's bands lie at or near their edges, and where its own levels pointed to a narrower gap. So a place that symmetry doesn't fix is usually taken from those bands, and is only rough.", "The change that spin–orbit coupling makes to the gap is from HSE06 made self-consistent with it.", "In our tests on 16 gaps under 4 eV, HSE06 with the coupling was 0.2 eV narrower than measured on average, and it can be 1 eV narrower in an ionic crystal.", "Coordinates of k are in the reciprocal axes of the conventional cell."], "caution": "The crystal's structure or ground state is in some doubt; see the notes after the results.", "values": {"band_gap_eV": 2.41, "gap_type": "indirect", "valence_top_at": "zone-boundary point k = (1, 0, 0.5)", "conduction_bottom_at": "near k = (0.45, 0, 0.22)", "least_direct_gap_eV": 2.87, "least_direct_gap_at": "zone-boundary point k = (1, 0, 0.5)", "band_gap_with_spin_orbit_eV": 2.18, "least_direct_gap_with_spin_orbit_eV": 2.63}, "structure": {"cell": {"a": 10.393, "b": 5.602, "c": 5.843, "beta": 77.22}, "sites": [["Rb", "2a", 0, 0, 0], ["I", "2a", 0.2986, 0, 0.3035], ["I", "2a", 0.5005, 0, 0.5644], ["Br", "2a", 0.6903, 0, 0.8385]], "relaxed_in": "r²SCAN+rVV10", "starting_structure": "a calculated one from the Alexandria database"}, "ground_state": {"method": "r²SCAN+rVV10", "program": "dft", "energy_above_hull_meV_per_atom": 55, "band_gap_eV": 1.74, "band_gap_with_spin_orbit_eV": 1.53, "magnetic_order": "none"}, "notes_on_the_results": {"notes": ["The remaining notes are on the crystal's structure and ground state.", "The crystal's relaxation moved far from the starting structure.", "The crystal lies 55 meV per atom above another structure of this formula, one built by analogy in space group Pnma."]}, "run_times": {"this_property": ["HSE06 single point with band energies, 2 runs (4 atoms): 11 s (4×4×4 k-mesh, bands at 3 k-points) and 13 s (3×3×3 k-mesh, bands at 2 k-points) on 16 vCPUs (Intel Xeon).", "HSE06+SOC single point with band energies (4 atoms, 3×3×3 k-mesh, bands at 2 k-points): 17 s on 16 vCPUs (AMD EPYC).", "Together these used 11 vCPU-minutes."]}}